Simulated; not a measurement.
{"material": "amorphous Al₆₉Si₃₁ oxide", "family": "silicate glasses and oxynitrides", "design": {"base": "Al", "second": "Si", "second_percent": 31, "third": null, "third_percent": 0, "fourth": null, "fourth_percent": 0, "nitrogen": 0}, "nominal_atomic_percent": {"Al": 25.99, "O": 62.34, "Si": 11.68}, "method": "One cell of this glass, which learned potentials quenched from the melt and DFT then relaxed. One cell's values scatter about the glass's. Springs kept the hot anions from pairing. So fast a quench leaves more disorder than a real glass has, and the composition may really crystallise or unmix. VASP then calculated the cells in r²SCAN+rVV10 at one k-point, without spin. A learned potential proposes how the ions follow a strain or a field, and directions in which it slides are pinned. That can leave one cell's modulus a fifth too high. The moduli are Voigt's averages, an upper bound. Neighbours are counted within 1.32 times the cation's usual distance to its three nearest anions, and their means are over the cations. The mean bond length averages each kind of bond's median. The formation energy is from the elements' crystals and molecules, with no correction. The electrons' responses are plain r²SCAN's. The spectrum is of independent electrons on a finer mesh, with the empty bands raised by HSE06's shift. Tauc's line is fitted where α is 30,000 to 200,000 per cm, and no gap is given where it ends well below the cells' lowest transitions. The index is at 633 nm, from ε∞ in a finite field, with that spectrum's dispersion.", "check_against_measurements": {"summary": "Against measurements on dense films and bulk glasses of oxides and oxynitrides, this method's mean error, and its root-mean-square error in a change, were: density 1% low and 5% (45 cases); Young's modulus 18% low and 21% (29 cases); index 1% high and 3% (34 cases); dielectric constant κ 3% low and 37% (76 cases); Tauc gap 13% low and 23% (31 cases, and 1 with no value). Over amorphous materials of all sorts, they were 1% high and 2% for 50 bond lengths, and 1% high and 13% for 53 coordination numbers. No formation energy or thermal conductivity was compared.", "properties": {"density": {"bar": "met", "least_change_taken_as_resolved": "12%"}, "Young's modulus": {"bar": "missed, with an error in a change of 21% (23% among films), against a bar of 11% and 64% for predicting no change", "least_change_taken_as_resolved": "26%"}, "refractive index": {"bar": "missed, with an error in a change of 4.1% among films, against a bar of 3.5% and 19% for predicting no change", "least_change_taken_as_resolved": "7%"}, "dielectric constant κ": {"bar": "missed, with an error in a change of 37% (45% among films), against a bar of 15% and 90% for predicting no change", "least_change_taken_as_resolved": "45%"}, "Tauc gap": {"bar": "missed, with an error in a change of 23%, against a bar of 9% and 39% for predicting no change", "least_change_taken_as_resolved": "26%"}, "mean bond length": {"bar": "missed, with an error in a change of 2.7% among films, against a bar of 2% and 22% for predicting no change", "least_change_taken_as_resolved": "4%"}, "mean coordination number": {"bar": "missed, with an error in a change of 13% (15% among films), against a bar of 10% and 69% for predicting no change", "least_change_taken_as_resolved": "17%"}}}, "atoms_in_the_cell": {"Al": 26, "O": 61, "Si": 11}, "density_g_per_cm3": 2.855, "youngs_modulus_gpa": 104.571, "mean_coordination": 4.378, "mean_bond_length_angstrom": 1.754, "formation_energy_ev_per_atom": -3.105, "bulk_modulus_gpa": 81.35, "shear_modulus_gpa": 40.665, "failures": [], "structure_from_the_learned_potential": {"cubic_cell_side_angstrom": 10.507, "positions_angstrom": {"Al": [[3.671, 5.813, 0.954], [6.74, 7.083, 0.083], [7.485, 1.168, 5.75], [1.672, 9.919, 8.432], [3.81, 5.3, 7.024], [6.988, 9.272, 7.304], [2.568, 10.028, 3.562], [3.38, 4.635, 4.31], [6.216, 4.112, 6.475], [4.075, 8.465, 7.703], [0.447, 1.047, 5.725], [9.738, 8.099, 9.792], [9.772, 1.812, 1.761], [8.107, 5.622, 8.735], [9.092, 4.9, 6.195], [1.852, 3.076, 0.003], [1.194, 5.283, 2.155], [10.109, 3.221, 9.092], [5.868, 10.239, 9.825], [8.739, 4.637, 1.007], [3.463, 1.592, 4.924], [4.118, 3.162, 2.089], [1.387, 4.074, 7.217], [4.992, 8.655, 1.531], [7.606, 9.991, 1.557], [5.216, 6.863, 5.209]], "O": [[4.261, 0.248, 4.036], [8.234, 7.275, 9.3], [6.897, 0.784, 0.467], [3.159, 2.13, 0.851], [0.727, 0.365, 7.303], [6.225, 9.385, 2.628], [5.725, 2.603, 1.933], [5.334, 8.661, 5.057], [9.405, 8.173, 1.048], [4.979, 4.928, 5.503], [6.898, 6.481, 4.874], [5.035, 4.234, 7.938], [4.146, 1.971, 6.468], [9.961, 5.591, 1.969], [3.594, 2.885, 3.803], [3.569, 10.116, 7.317], [9.187, 0.72, 6.211], [2.306, 5.581, 8.062], [6.583, 3.166, 9.942], [6.729, 8.881, 0.342], [8.804, 7.618, 3.535], [4.399, 10.054, 0.516], [3.101, 6.891, 10.191], [6.151, 0.258, 6.685], [6.452, 5.663, 9.523], [0.162, 2.649, 0.45], [2.347, 8.241, 8.248], [9.371, 4.201, 4.641], [9.404, 1.719, 8.699], [1.946, 4.639, 0.761], [3.55, 6.534, 4.413], [7.595, 5.024, 7.187], [7.12, 2.795, 5.982], [0.756, 2.804, 5.748], [3.73, 8.6, 2.741], [3.892, 4.868, 2.504], [8.262, 2.977, 1.446], [8.093, 10.075, 8.351], [2.644, 4.43, 6.01], [4.476, 6.957, 6.918], [9.392, 6.578, 5.906], [7.878, 8.651, 5.974], [1.387, 4.483, 3.706], [2.212, 0.328, 9.789], [0.448, 6.887, 9.52], [10.153, 4.371, 7.514], [5.122, 1.055, 8.911], [1.432, 3.168, 8.788], [2.16, 0.067, 1.966], [1.785, 8.589, 4.235], [9.04, 4.54, 9.804], [10.393, 9.539, 8.983], [1.906, 0.703, 4.77], [2.053, 6.76, 2.235], [9.058, 0.28, 1.901], [5.186, 6.983, 1.04], [4.349, 4.394, 0.036], [6.932, 0.455, 4.287], [7.77, 6.158, 1.347], [5.649, 8.868, 8.479], [10.485, 2.253, 3.293]], "Si": [[0.232, 3.462, 4.313], [9.029, 7.017, 2.082], [1.974, 6.821, 9.087], [4.728, 0.794, 7.389], [9.553, 0.279, 8.009], [6.816, 2.364, 0.828], [2.982, 0.445, 0.663], [8.241, 7.349, 5.102], [5.716, 9.93, 4.128], [5.526, 4.307, 9.504], [2.713, 7.554, 3.463]]}}, "structure_relaxed_by_dft": {"cubic_cell_side_angstrom": 10.493, "positions_angstrom": {"Al": [[3.669, 5.806, 0.952], [6.722, 7.071, 0.08], [7.48, 1.165, 5.745], [1.684, 9.905, 8.41], [3.807, 5.283, 7.013], [6.98, 9.262, 7.311], [2.564, 10.012, 3.561], [3.381, 4.631, 4.3], [6.217, 4.114, 6.456], [4.067, 8.448, 7.68], [0.445, 1.043, 5.719], [9.719, 8.095, 9.772], [9.768, 1.806, 1.748], [8.091, 5.616, 8.727], [9.097, 4.919, 6.187], [1.858, 3.069, 10.489], [1.193, 5.274, 2.147], [10.097, 3.225, 9.083], [5.846, 10.226, 9.821], [8.727, 4.624, 1.013], [3.451, 1.596, 4.917], [4.112, 3.162, 2.084], [1.391, 4.059, 7.208], [4.99, 8.637, 1.533], [7.602, 9.962, 1.55], [5.208, 6.85, 5.204]], "O": [[4.258, 0.251, 4.037], [8.211, 7.27, 9.282], [6.886, 0.772, 0.467], [3.157, 2.125, 0.856], [0.734, 0.369, 7.294], [6.221, 9.357, 2.633], [5.716, 2.595, 1.934], [5.312, 8.647, 5.069], [9.38, 8.167, 1.038], [4.974, 4.923, 5.491], [6.889, 6.476, 4.849], [5.038, 4.218, 7.918], [4.129, 1.974, 6.463], [9.947, 5.586, 1.969], [3.584, 2.882, 3.792], [3.555, 10.103, 7.314], [9.178, 0.719, 6.201], [2.311, 5.562, 8.059], [6.578, 3.15, 9.924], [6.701, 8.863, 0.347], [8.785, 7.629, 3.523], [4.391, 10.041, 0.533], [3.092, 6.888, 10.183], [6.144, 0.263, 6.69], [6.438, 5.648, 9.51], [0.167, 2.651, 0.445], [2.342, 8.222, 8.224], [9.363, 4.208, 4.638], [9.388, 1.727, 8.688], [1.948, 4.63, 0.756], [3.549, 6.524, 4.405], [7.591, 5.032, 7.169], [7.1, 2.79, 5.956], [0.757, 2.801, 5.742], [3.724, 8.594, 2.743], [3.896, 4.867, 2.5], [8.255, 2.964, 1.443], [8.091, 10.055, 8.355], [2.638, 4.423, 5.996], [4.481, 6.936, 6.916], [9.398, 6.591, 5.883], [7.852, 8.643, 5.973], [1.392, 4.484, 3.701], [2.212, 0.327, 9.774], [0.44, 6.875, 9.508], [10.147, 4.376, 7.506], [5.104, 1.061, 8.912], [1.437, 3.153, 8.773], [2.14, 0.065, 1.968], [1.775, 8.577, 4.238], [9.021, 4.535, 9.793], [10.393, 9.529, 8.975], [1.904, 0.702, 4.764], [2.05, 6.754, 2.226], [9.055, 0.273, 1.872], [5.175, 6.964, 1.041], [4.338, 4.381, 0.035], [6.932, 0.441, 4.287], [7.755, 6.148, 1.342], [5.633, 8.859, 8.473], [10.471, 2.259, 3.278]], "Si": [[0.236, 3.461, 4.305], [9.013, 7.009, 2.077], [1.968, 6.81, 9.072], [4.716, 0.8, 7.385], [9.55, 0.28, 8.008], [6.811, 2.352, 0.831], [2.972, 0.442, 0.667], [8.231, 7.353, 5.086], [5.709, 9.909, 4.13], [5.517, 4.29, 9.488], [2.704, 7.542, 3.461]]}}, "run_times": ["melt and quench on the learned potential PET-MAD-S 1.6, 6 runs (98 to 101 atoms): 2,888 to 3,543 s each on 4 vCPUs (Intel Xeon).", "r²SCAN+rVV10 relaxation in VASP, 6 runs (98 to 101 atoms): 196 to 472 s each on 16 vCPUs (AMD EPYC, Intel Xeon).", "r²SCAN response to a field in VASP, 4 runs (98 to 101 atoms): 432 to 685 s each on 16 vCPUs (AMD EPYC, Intel Xeon).", "r²SCAN+rVV10 force constants in VASP, 4 runs (98 to 101 atoms): 333 to 536 s each on 16 vCPUs (AMD EPYC, Intel Xeon).", "r²SCAN+rVV10 elastic constants in VASP, 5 runs (98 to 101 atoms): 475 to 720 s each on 16 vCPUs (AMD EPYC, Intel Xeon).", "HSE06 levels in VASP, 4 runs (98 to 101 atoms): 95 to 150 s each on 16 vCPUs (AMD EPYC, Intel Xeon).", "r²SCAN optical spectrum in VASP, 4 runs (98 to 101 atoms): 277 to 398 s each on 16 vCPUs (Intel Xeon).", "r²SCAN response to a field in VASP (again, by damped steps, as the Born charges had missed their sum rule) (101 atoms): 939 s on 16 vCPUs (Intel Xeon).", "r²SCAN+rVV10 elastic constants in VASP, with no result: 821 s on 16 vCPUs (AMD EPYC)."]}